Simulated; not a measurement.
{"formula": "YbCO3", "space_group": "Pmmn", "property": "effective masses", "method": {"name": "r²SCAN without spin–orbit coupling or phonons, as the bare bands' conductivity masses, averaged over each edge's carriers at 300 K", "program": "The DFT code and BoltzTraP2 26.3.1"}, "notes": ["A carrier's mass is the harmonic mean over directions.", "The distance to the next band is the least at one k-point, among the states within 0.1 eV of the edge.", "Spin–orbit coupling on its heavy atoms can change the masses markedly.", "Values are capped at 50 mₑ. A heavier mass is only rough, and the interpolation's noise can make it far too light.", "r²SCAN puts ytterbium's filled 4f states too high, so the holes here may be theirs where a real crystal's aren't.", "Coordinates of k are in the reciprocal axes of the conventional cell.", "The remaining notes are on the crystal's structure and ground state.", "r²SCAN binds trivalent Yb too weakly, by about 0.6 eV for each Yb atom beyond its usual error, and divalent YbCl₂ by 0.4, in our tests against measurement.", "r²SCAN puts ytterbium's filled 4f states too high, so the real gap may be much wider than r²SCAN's.", "With spin–orbit coupling a gap in r²SCAN is usually too narrow, so it needn't be nearer the real one than the gap without."], "caution": "Some of these results are doubtful; see the notes after them.", "structure": {"origin_choice": 2, "cell": {"a": 4.848, "b": 5.014, "c": 4.32}, "sites": [["Yb", "2a", 0.25, 0.25, 0.1077], ["C", "2b", 0.25, 0.75, 0.4968], ["O", "2b", 0.25, 0.75, 0.1966], ["O", "4e", 0.25, 0.5263, 0.6408]], "relaxed_in": "r²SCAN", "starting_structure": "a calculated one from the Alexandria database"}, "values": {"electron_mass_mₑ": 2.9, "electron_masses_by_direction_mₑ": {"along a": 2.6, "along c": 3.0, "along b": 3.2}, "electron_density_of_states_mass_mₑ": 6.4, "effective_density_of_conduction_states_at_300_K_per_cm3": 4e+20, "conduction_bottom_at": "zone-boundary point k = (0.5, 0, 0)", "distance_to_the_next_conduction_band_eV": 0.0, "hole_mass_mₑ": "over 50", "hole_masses_by_direction_mₑ": {"along b": "over 50", "along c": "over 50", "along a": "over 50"}, "hole_density_of_states_mass_mₑ": "over 50", "valence_top_at": "zone-boundary point k = (0, 0, 0.5)", "distance_to_the_next_valence_band_eV": 0.0}, "ground_state": {"method": "r²SCAN", "program": "dft", "energy_above_hull_meV_per_atom": 211, "magnetic_order": "none"}, "notes_on_the_results": {"notes": ["Two bands meet at the conduction bottom, to within 5 meV.", "Holes, whose edge lies at the zone-boundary point k = (0, 0, 0.5): 52 mₑ along b, 280 along c and 2600 along a, with a harmonic mean of 130. Their density-of-states mass, with all bands and valleys, is 72 mₑ. Two bands meet at the edge, to within 5 meV.", "The gap of these bands, 0.97 eV, is well under HSE06's, 3.29, so their edges may be other states than the real ones, or have other shapes.", "The remaining notes are on the crystal's structure and ground state.", "Another structure of this formula, one built by analogy in space group C2, lies 121 meV per atom below the crystal."], "on_the_method": {"known_error": "We have no test on bands as narrow as its holes', whose masses depend strongly on the functional, and whose real carriers often hop as small polarons."}}, "run_times": {"this_property": ["r²SCAN single point with band energies, 2 runs (10 atoms, 192 k-points): 10 s (bands at 1 k-point) and 13 s (bands at 96 k-points) on 4 vCPUs (Intel Xeon).", "r²SCAN single point with band energies, 4 runs (10 atoms, 192 k-points): from 10 s (bands at 285 k-points) to 11 s (bands at 320 k-points) on 16 vCPUs (Intel Xeon), summing to 42 s.", "BoltzTraP2, band interpolation and Boltzmann transport (10 atoms, 16 bands, 594 irreducible k-points): 16 s on 4 vCPUs (Intel Xeon).", "Together these used 14 vCPU-minutes."]}}